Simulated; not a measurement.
{"formula": "Tl2TiTe3O12", "space_group": "C2", "property": "effective masses", "method": {"name": "r²SCAN without spin–orbit coupling or phonons, as the bare bands' conductivity masses, averaged over each edge's carriers at 300 K", "program": "The DFT code and BoltzTraP2 26.3.1", "known_error": "We have no test on bands as narrow as its holes', whose masses depend strongly on the functional, and whose real carriers often hop as small polarons, while in our tests the electrons' masses of 12 semiconductors were 8% off HSE06's."}, "notes": ["A carrier's mass is the harmonic mean over directions.", "The distance to the next band is the least at one k-point, among the states within 0.1 eV of the edge.", "Coordinates of k are in the reciprocal axes of the conventional cell.", "The remaining notes are on the crystal's structure and ground state.", "The gap in r²SCAN is typically 20 to 30% too narrow, by our tests."], "caution": "Some of these results are doubtful; see the notes after them.", "values": {"electron_mass_mₑ": 0.66, "electron_masses_by_direction_mₑ": {"at 20° from a": 0.6, "across that direction": 0.7}, "electron_density_of_states_mass_mₑ": 0.65, "effective_density_of_conduction_states_at_300_K_per_cm3": 1.3e+19, "conduction_bottom_at": "Γ", "distance_to_the_next_conduction_band_eV": 1.62, "hole_mass_mₑ": 3.3, "hole_masses_by_direction_mₑ": {"at 19° from a": 2.1, "along b": 4.6, "at 19° from the normal to the ab plane": 4.6}, "hole_density_of_states_mass_mₑ": 9.0, "effective_density_of_valence_states_at_300_K_per_cm3": 6.8e+20, "valence_top_at": "near k = (1.02, 0.27, −0.37)", "distance_to_the_next_valence_band_eV": 0.0}, "structure": {"cell": {"a": 12.355, "b": 7.175, "c": 7.143, "beta": 124.97}, "sites": [["Tl", "4c", 0.1359, 0, 0.3641], ["Ti", "2a", 0, 0.5023, 0], ["Te", "2b", 0, 0.5026, 0.5], ["Te", "4c", 0.25, 0.7527, 0.0001], ["O", "4c", 0.0657, 0.5029, 0.3203], ["O", "4c", 0.1271, 0.6994, 0.6762], ["O", "4c", 0.1272, 0.3061, 0.6762], ["O", "4c", 0.1272, 0.6958, 0.0657], ["O", "4c", 0.1274, 0.3098, 0.0657], ["O", "4c", 0.1762, 0.0027, 0.9306]], "relaxed_in": "r²SCAN", "starting_structure": "a calculated one from the Materials Project"}, "ground_state": {"method": "r²SCAN", "program": "dft", "energy_above_hull_meV_per_atom": 0, "magnetic_order": "none"}, "notes_on_the_results": {"notes": ["The valence band comes within 0.02 eV of its top at a point near k = (0.74, 0.03, −0.64) too.", "HSE06 puts the valence top at zone-boundary point k = (0.5, 0.5, −0.5), so the holes' masses may differ from these.", "The remaining notes are on the crystal's structure and ground state.", "The crystal's structure is within 0.1 Å of space group R-3m."]}, "run_times": {"this_property": ["r²SCAN single point with band energies, 5 runs (18 atoms, 48 k-points): from 20 s (bands at 57 k-points) to 85 s (bands at 320 k-points) on 16 vCPUs (Intel Xeon), summing to 4.0 min.", "r²SCAN single point with band energies, 2 runs (18 atoms, 48 k-points): 23 s (bands at 1 k-point) and 35 s (bands at 12 k-points) on 4 vCPUs (Intel Xeon).", "BoltzTraP2, band interpolation and Boltzmann transport (18 atoms, 6 bands, 578 irreducible k-points): 29 s on 4 vCPUs (AMD EPYC).", "Together these used 69 vCPU-minutes."]}}